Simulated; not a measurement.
{"formula": "ScTaCoRu", "space_group": "F-43m", "property": "Mössbauer parameters", "of": {"nucleus": "99Ru"}, "method": {"name": "r²SCAN", "program": "dft", "known_error": "In our tests its isomer shifts missed 11 measured ones by 0.06 mm/s on average, of a range of 1.9."}, "notes": ["The parameters are for atoms at rest. Velocities are for the γ ray of 89.4 keV.", "The hyperfine field rests on the calculated magnetic order, leaves out its orbital and dipolar parts, which can be as large, and isn't given as a value. In our tests on two oxides, with parallel spins, it was 0.9 and 2.9 times the measured one.", "The isomer shift is against Ru metal, from the density at the nucleus by a straight line that is fitted to the measured shifts of 11 sites. Four of those are complex ions, which we calculated in salts of our own choice.", "The values leave out spin–orbit coupling.", "The remaining notes are on the crystal's structure and ground state.", "r²SCAN puts the magnetic metals Cr, Fe and Co too low in energy beside many of their compounds, so one that has been made can seem unstable, most of all where that element is among its competing phases.", "r²SCAN can give a metal moments that are too large, or that the real one lacks, and can choose the wrong order."], "values": {"sites": {"Ru": {"isomer_shift_mm_per_s": 0.22, "quadrupole_coupling_mm_per_s": 0, "contact_hyperfine_field_T": null}}}, "structure": {"cell": {"a": 6.275}, "sites": [["Sc", "4a", 0, 0, 0], ["Ta", "4b", 0.5, 0.5, 0.5], ["Co", "4c", 0.25, 0.25, 0.25], ["Ru", "4d", 0.75, 0.75, 0.75]], "relaxed_in": "r²SCAN", "starting_structure": "a calculated one from the Alexandria database"}, "ground_state": {"method": "r²SCAN", "program": "dft", "energy_above_hull_meV_per_atom": 55, "magnetic_order": "ferromagnetic"}, "notes_on_the_results": {"notes": ["At Ru the calculation gives a contact hyperfine field of +32.9 T, counted as positive along the crystal's net spin moment.", "By Löwdin's projections, Ru's d orbitals hold 7.43 electrons. These counts move charge from anions to cations, so they compare only between sites with like neighbours, and to about 0.03 electron."]}, "run_times": {"this_property": ["r²SCAN single point with electric field gradients (4 atoms, 25×25×25 k-mesh, spin-polarised): 36 s on 16 vCPUs (AMD EPYC).", "r²SCAN single point with electric field gradients (4 atoms, 19×19×19 k-mesh, spin-polarised): 1.9 min on 4 vCPUs (Intel Xeon).", "r²SCAN single point (4 atoms, 3,456 k-points, spin-polarised): 70 s on 4 vCPUs (Intel Xeon).", "Together these used 22 vCPU-minutes."]}}